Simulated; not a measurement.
{"subject": "A step of wet etching: the Ge–H bond of Ge(GeH₃)F₂–H, attacked in water by F⁻, with 3 further water molecules", "context": "The cluster is a free molecule that stands for one site of germanium, with no lattice to hold it. The etchant is met in ammonium fluoride and buffered HF. Clusters and etchants are crossed systematically, so this needn't be a workable etch, and one step's rate isn't a film's etch rate.", "cluster_smiles": "[F][Ge:1]([F])([GeH3])[H:2]", "etchant_smiles": "[F-:3]", "numbered_atoms": "1 is the centre, 2 leaves it, and 3 or an atom like it attacks. Protons on N, O, S and halogens are free to move, so the names are of the starting forms.", "total_charge": -1, "method": {"search": "A learned potential (OrbMol-v2), with a correction for the solvent that we fitted to DFT, searched at random for the complexes, intermediates and saddles, with protons passing directly or by way of the other molecules. It kept only paths on which the named etchant breaks the named bond, though a water may bind the centre too, and which leave the cluster's other bonds whole. So an attack by another of the molecules, on another bond or on a capping group may be faster. Most of that search ran on a quicker network that we taught to copy the potential, which then refined the lowest. All structures are closed shells, so no path by way of radicals, or of the solid's own electrons and holes, was searched.", "structures_and_vibrations": "B3LYP-D4 in PySCF, in a C-PCM continuum of water with SMD's radii (but at least 2 Å for metals), then converged the lowest candidates, followed each saddle downhill to both its ends by relaxations in short steps, and gave the vibrations, by differences of its forces. Its basis is def2-SVP on H to F, and def2-TZVP on heavier atoms without the main groups' f functions, with diffuse functions on N, chalcogens and halogens. Every structure, vibration and energy here is from DFT or beyond. ", "energies": "Final energies are single points by PySCF, in the def2-TZVPD basis with density fitting, in SMD's continuum of water at 25 °C, with SMD18's radii for Br and I and at least 2 Å for each metal. Elements past Kr have def2's scalar-relativistic core potentials, and there is no other relativity, no spin–orbit coupling and no counterpoise correction. The second continuum is C-PCM, with 1.2 times the van der Waals radii (1.32 Å for H, and at least 2.4 Å for metals) and no surface tensions. The values in a vacuum are on the same structures. There most ions with two or more negative charges don't bind their last electrons, which only the basis holds in. CCSD(T) is a composite estimate of its basis limit in a vacuum, with ωB97M-V's solvation energy added: Hartree–Fock in quadruple zeta, MP2's correlation extrapolated from triple and quadruple zeta (both by PySCF), and Psi4's DLPNO-CCSD(T) less its local MP2 in triple zeta, with its normal cut-offs, but for a tight one on pairs and looser ones on triples. The bases are jun-cc-pV(n+d)Z for H, B to F and Al to Cl, cc-pwCVnZ for the d block, and aug-cc-pwCVnZ less its highest diffuse shell for the heavier p block, with core potentials from Cu on. The d block's outer cores and the heavier p block's d shells are correlated, and other cores are frozen. On 14 small reactions of ours, the local approximation was 0.014 eV (0.6% of their mean size) from canonical CCSD(T) on average, and at most 0.04 eV (3%), and bound every complex a little too weakly.", "charges_and_bond_orders": "Charges, Wiberg's bond orders (both in intrinsic atomic orbitals) and frontier levels are ωB97M-V's in SMD. Atoms are numbered by their lines in that point's own structure, and angles are in degrees.", "free_energies": "A free energy adds to each method's energy the zero-point and thermal terms of a rigid rotor and harmonic oscillator, with Grimme's free-rotor entropy for soft modes, at 1 mol/L. Each state is the lowest arrangement that was found for it, with no symmetry number or entropy of conformers, so values are for one bond. Changes of conformer and of hydrogen bonds, the moves of protons away from an intermediate's centre or within the reactants' and products' complexes, and a metal's uptake of water are all taken to be fast.", "barriers_and_rates": "The barrier is the largest rise in free energy along the path, from the separate reactants, their complex, or any intermediate that is reached before that rise's top. B3LYP-D4, with estimated thermal terms, judges which minima off the path are so reached. But where such a minimum seemed deep enough to raise the barrier, and its way in lay within about 30 kJ/mol of that top, ωB97M-V at 25 °C settles it for all methods. Every method's barrier is along the path that is lowest by ωB97M-V, which needn't be its own lowest. Rates are Eyring's, with no tunnelling or recrossing. The continuum is that of pure water at 25 °C at every temperature, which is a rough stand-in for a hot or concentrated bath, and its own entropy is counted in the energy. Bringing molecules together costs a gas's entropy here, so a barrier from the separate reactants probably grows too fast with temperature, by roughly 15 kJ/mol in 100 K, and these rates give no reliable activation energy."}, "known_errors": "These calculations missed their check against measurements, in every method. On 31 measured rates of molecules in water, ωB97M-V's barriers are 13 kJ/mol (17%) off on average, which is over a hundredfold in rate. It orders 49 of 53 clearly different pairs of molecules' rates rightly, but its differences are about as far off as the measured ones are large. Against 19 etch rates of Si, Ge and their compounds, each taken as one site's barrier, it's 27 kJ/mol (30%) off, and orders only 16 of 21 clear pairs rightly, so it doesn't predict selectivities. Its 22 activation energies are 30 kJ/mol (51%) too low on average. No molecule tested an oxidation, fluoride's attack on Si, or any bond of Si or Ge but Si–O, and nothing tested HfO₂, ZrO₂, a low-k film or any III–V compound but AlN. For bonds of Ge, ωB97M-V rightly makes SiGe slower than Si in TMAH, but with a barrier 40 kJ/mol (46%) too high. That of Ge in H₂O₂ is 57 (83%) too high, which wrongly makes it slower than Si there, though it really etches far faster. In our own tests, three new searches in place of the one, with an earlier and less thorough way of following them up, moved 102 barriers by 4 kJ/mol (6%) on average, 13 of them by over 10, and by at most 26. Converging and vibrating the structures again in a triple-zeta basis on every atom moved 21 smaller cases' barriers by 1.2 kJ/mol (1.4%) on average, and by at most 4. The forces leave out the grid's response. Adding it, on a finer grid, moved 34 structures' free energies by 0.3 kJ/mol on average (0.4% of a typical barrier), and by at most 3.", "separate_reactants": {"about": "The zero of every level is the cluster alone at 1 mol/L, and the etchant together with its waters at 1 mol/L, each in the continuum.", "cluster": {"centre": "Ge2", "centre's_charge": 1.17, "centre's_neighbours": [{"atoms": "Ge2–H5", "group": "H, which leaves", "length_ang": 1.536, "bond_order": 0.91, "charge": -0.09}, {"atoms": "Ge2–F1", "group": "F", "length_ang": 1.795, "bond_order": 0.61, "charge": -0.6, "hydrogen_bonds_accepted": 0, "angle_from_the_leaving_atom": 104}, {"atoms": "Ge2–F3", "group": "F", "length_ang": 1.794, "bond_order": 0.61, "charge": -0.6, "hydrogen_bonds_accepted": 0, "angle_from_the_leaving_atom": 104}, {"atoms": "Ge2–Ge4", "group": "GeH₃", "length_ang": 2.443, "bond_order": 0.94, "charge": 0.31, "angle_from_the_leaving_atom": 128}], "highest_filled_eV": -10.334, "lowest_empty_eV": 1.119}, "etchant_with_its_waters": {"molecules": "F⁻ + 3 H₂O", "highest_filled_eV": -11.043, "imaginary_modes_counted_as_real_per_cm": ["44i"]}}, "mechanism": "associative: the centre takes a new group, and the bond breaks afterwards", "lowest_path_found": [{"point": "the reactants' complex", "molecules": "Ge₂H₄F₂ + F⁻ + 3 H₂O", "free_energy_at_25_C_kJ_per_mol": {"ωB97M-V": 33.5, "PBE0-D3(BJ)": 32.9, "r²SCAN-D4": 31.1, "LC-ωPBE-D3(BJ)": 36.6, "ωB97M-V in C-PCM": 44.1}, "energy_without_thermal_terms_by_ωB97M-V_kJ_per_mol": -26.5, "centre": "Ge2", "centre's_charge": 1.15, "centre's_neighbours": [{"atoms": "Ge2–H5", "group": "H, which leaves", "length_ang": 1.535, "bond_order": 0.92, "charge": -0.07}, {"atoms": "Ge2–F1", "group": "F", "length_ang": 1.802, "bond_order": 0.6, "charge": -0.57, "hydrogen_bonds_accepted": 1, "angle_from_the_leaving_atom": 104}, {"atoms": "Ge2–F3", "group": "F", "length_ang": 1.802, "bond_order": 0.6, "charge": -0.57, "hydrogen_bonds_accepted": 1, "angle_from_the_leaving_atom": 103}, {"atoms": "Ge2–Ge4", "group": "GeH₃", "length_ang": 2.449, "bond_order": 0.94, "charge": 0.31, "angle_from_the_leaving_atom": 129}], "imaginary_modes_counted_as_real_per_cm": ["7i"]}, {"point": "held point 1", "what": "No lower saddle was found for this part, in which Ge2–F6 forms. In its place this is the structure relaxed with Ge2–F6 held apart, from which DFT falls to the bonded side when it's let go.", "force_left_on_that_bond_eV_per_ang": 0.09, "free_energy_at_25_C_kJ_per_mol": {"ωB97M-V": 32.8, "PBE0-D3(BJ)": 34.7, "r²SCAN-D4": 31.1, "LC-ωPBE-D3(BJ)": 35.4, "ωB97M-V in C-PCM": 38.1}, "energy_without_thermal_terms_by_ωB97M-V_kJ_per_mol": -27.7, "note": "By ωB97M-V, with the thermal terms, it lies under a neighbouring minimum, and so is no barrier from that side.", "centre": "Ge2", "centre's_charge": 1.15, "centre's_neighbours": [{"atoms": "Ge2–H5", "group": "H, which leaves", "length_ang": 1.533, "bond_order": 0.91, "charge": -0.08}, {"atoms": "Ge2–F1", "group": "F", "length_ang": 1.797, "bond_order": 0.61, "charge": -0.6, "hydrogen_bonds_accepted": 0, "angle_from_the_leaving_atom": 104}, {"atoms": "Ge2–F3", "group": "F", "length_ang": 1.805, "bond_order": 0.59, "charge": -0.58, "hydrogen_bonds_accepted": 1, "angle_from_the_leaving_atom": 104}, {"atoms": "Ge2–Ge4", "group": "GeH₃", "length_ang": 2.442, "bond_order": 0.94, "charge": 0.3, "angle_from_the_leaving_atom": 130}, {"atoms": "Ge2–F6", "group": "F", "length_ang": 3.367, "bond_order": 0, "charge": -0.69, "hydrogen_bonds_accepted": 3, "angle_from_the_leaving_atom": 73}]}, {"point": "intermediate 1", "what": "an adduct", "molecules": "Ge₂H₄F₃⁻ + 3 H₂O", "free_energy_at_25_C_kJ_per_mol": {"ωB97M-V": 4.0, "PBE0-D3(BJ)": 10.6, "r²SCAN-D4": 0.6, "LC-ωPBE-D3(BJ)": 11.3, "ωB97M-V in C-PCM": 0.9}, "energy_without_thermal_terms_by_ωB97M-V_kJ_per_mol": -65.6, "centre": "Ge2", "centre's_charge": 1.14, "centre's_neighbours": [{"atoms": "Ge2–H5", "group": "H, which leaves", "length_ang": 1.533, "bond_order": 0.91, "charge": -0.1}, {"atoms": "Ge2–F1", "group": "F", "length_ang": 1.956, "bond_order": 0.4, "charge": -0.65, "hydrogen_bonds_accepted": 1, "angle_from_the_leaving_atom": 90}, {"atoms": "Ge2–F3", "group": "F", "length_ang": 1.939, "bond_order": 0.42, "charge": -0.65, "hydrogen_bonds_accepted": 1, "angle_from_the_leaving_atom": 91}, {"atoms": "Ge2–Ge4", "group": "GeH₃", "length_ang": 2.435, "bond_order": 0.94, "charge": 0.26, "angle_from_the_leaving_atom": 134}, {"atoms": "Ge2–F6", "group": "F", "length_ang": 1.825, "bond_order": 0.55, "charge": -0.58, "hydrogen_bonds_accepted": 1, "angle_from_the_leaving_atom": 111}]}, {"point": "saddle 1", "what": "Between the two ends of its descents, Ge2–O9 forms.", "unstable_mode_per_cm": "64i", "that_mode_mostly_changes": ["Ge2–O9"], "free_energy_at_25_C_kJ_per_mol": {"ωB97M-V": 61.3, "PBE0-D3(BJ)": 69.1, "r²SCAN-D4": 53.9, "LC-ωPBE-D3(BJ)": 75.0, "ωB97M-V in C-PCM": 41.1}, "energy_without_thermal_terms_by_ωB97M-V_kJ_per_mol": -9.4, "centre": "Ge2", "centre's_charge": 1.19, "centre's_neighbours": [{"atoms": "Ge2–H5", "group": "H, which leaves", "length_ang": 1.576, "bond_order": 0.83, "charge": -0.19}, {"atoms": "Ge2–F1", "group": "F", "length_ang": 1.823, "bond_order": 0.55, "charge": -0.62, "hydrogen_bonds_accepted": 0, "angle_from_the_leaving_atom": 96}, {"atoms": "Ge2–F3", "group": "F", "length_ang": 1.871, "bond_order": 0.49, "charge": -0.6, "hydrogen_bonds_accepted": 1, "angle_from_the_leaving_atom": 87}, {"atoms": "Ge2–Ge4", "group": "GeH₃", "length_ang": 2.458, "bond_order": 0.9, "charge": 0.23, "angle_from_the_leaving_atom": 106}, {"atoms": "Ge2–F6", "group": "F", "length_ang": 1.98, "bond_order": 0.38, "charge": -0.64, "hydrogen_bonds_accepted": 1, "angle_from_the_leaving_atom": 166}, {"atoms": "Ge2–O9", "group": "OH₂", "length_ang": 2.88, "bond_order": 0.09, "charge": -0.81, "hydrogen_bonds_accepted": 0, "angle_from_the_leaving_atom": 84}]}, {"point": "intermediate 2", "what": "an adduct", "molecules": "Ge₂H₆OF₃⁻ + 2 H₂O", "free_energy_at_25_C_kJ_per_mol": {"ωB97M-V": 57.2, "PBE0-D3(BJ)": 64.3, "r²SCAN-D4": 46.9, "LC-ωPBE-D3(BJ)": 70.6, "ωB97M-V in C-PCM": 35.4}, "energy_without_thermal_terms_by_ωB97M-V_kJ_per_mol": -16.6, "centre": "Ge2", "centre's_charge": 1.19, "centre's_neighbours": [{"atoms": "Ge2–H5", "group": "H, which leaves", "length_ang": 1.569, "bond_order": 0.83, "charge": -0.2}, {"atoms": "Ge2–F1", "group": "F", "length_ang": 1.858, "bond_order": 0.5, "charge": -0.65, "hydrogen_bonds_accepted": 0, "angle_from_the_leaving_atom": 98}, {"atoms": "Ge2–F3", "group": "F", "length_ang": 1.918, "bond_order": 0.43, "charge": -0.63, "hydrogen_bonds_accepted": 1, "angle_from_the_leaving_atom": 86}, {"atoms": "Ge2–Ge4", "group": "GeH₃", "length_ang": 2.473, "bond_order": 0.87, "charge": 0.17, "angle_from_the_leaving_atom": 105}, {"atoms": "Ge2–F6", "group": "F", "length_ang": 1.947, "bond_order": 0.4, "charge": -0.63, "hydrogen_bonds_accepted": 1, "angle_from_the_leaving_atom": 165}, {"atoms": "Ge2–O9", "group": "OH₂", "length_ang": 2.255, "bond_order": 0.28, "charge": -0.73, "hydrogen_bonds_accepted": 0, "angle_from_the_leaving_atom": 85}]}, {"point": "saddle 2", "what": "Between the two ends of its descents, Ge2–H5 breaks, H14 moves from O9 to H5, H15 moves from O7 to O9 and H16 moves from O8 to O7.", "unstable_mode_per_cm": "1045i", "that_mode_mostly_changes": ["O9–H14", "H5–H14"], "free_energy_at_25_C_kJ_per_mol": {"ωB97M-V": 142.5, "PBE0-D3(BJ)": 134.6, "r²SCAN-D4": 108.0, "LC-ωPBE-D3(BJ)": 148.5, "ωB97M-V in C-PCM": 128.7}, "energy_without_thermal_terms_by_ωB97M-V_kJ_per_mol": 78.6, "centre": "Ge2", "centre's_charge": 1.35, "centre's_neighbours": [{"atoms": "Ge2–H5", "group": "H, which leaves", "length_ang": 1.771, "bond_order": 0.42, "charge": -0.24}, {"atoms": "Ge2–F1", "group": "F", "length_ang": 1.905, "bond_order": 0.44, "charge": -0.67, "hydrogen_bonds_accepted": 0, "angle_from_the_leaving_atom": 84}, {"atoms": "Ge2–F3", "group": "F", "length_ang": 1.877, "bond_order": 0.47, "charge": -0.66, "hydrogen_bonds_accepted": 0, "angle_from_the_leaving_atom": 168}, {"atoms": "Ge2–Ge4", "group": "GeH₃", "length_ang": 2.47, "bond_order": 0.85, "charge": 0.16, "angle_from_the_leaving_atom": 96}, {"atoms": "Ge2–F6", "group": "F", "length_ang": 1.87, "bond_order": 0.47, "charge": -0.65, "hydrogen_bonds_accepted": 0, "angle_from_the_leaving_atom": 82}, {"atoms": "Ge2–O8", "group": "OH", "length_ang": 1.923, "bond_order": 0.55, "charge": -0.88, "hydrogen_bonds_accepted": 1, "angle_from_the_leaving_atom": 93}], "other_changing_bonds": [{"atoms": "H5–H14", "length_ang": 1.016, "bond_order": 0.37}, {"atoms": "O7–H15", "length_ang": 1.53, "bond_order": 0.19}, {"atoms": "O9–H14", "length_ang": 1.213, "bond_order": 0.43}, {"atoms": "O9–H15", "length_ang": 1.032, "bond_order": 0.65}]}, {"point": "the products' complex", "molecules": "Ge₂H₄OF₃⁻ + H₂ + 2 H₂O", "free_energy_at_25_C_kJ_per_mol": {"ωB97M-V": -24.0, "PBE0-D3(BJ)": -11.2, "r²SCAN-D4": -31.7, "LC-ωPBE-D3(BJ)": -14.3, "ωB97M-V in C-PCM": -42.1}, "energy_without_thermal_terms_by_ωB97M-V_kJ_per_mol": -70.2, "centre": "Ge2", "centre's_charge": 1.45, "centre's_neighbours": [{"atoms": "Ge2–H5", "group": "H₂, which leaves", "length_ang": 3.743, "bond_order": 0, "charge": 0.0}, {"atoms": "Ge2–F1", "group": "F", "length_ang": 1.928, "bond_order": 0.41, "charge": -0.64, "hydrogen_bonds_accepted": 1}, {"atoms": "Ge2–F3", "group": "F", "length_ang": 1.802, "bond_order": 0.58, "charge": -0.6, "hydrogen_bonds_accepted": 0}, {"atoms": "Ge2–Ge4", "group": "GeH₃", "length_ang": 2.434, "bond_order": 0.9, "charge": 0.25}, {"atoms": "Ge2–F6", "group": "F", "length_ang": 1.89, "bond_order": 0.47, "charge": -0.67, "hydrogen_bonds_accepted": 0}, {"atoms": "Ge2–O9", "group": "OH", "length_ang": 1.816, "bond_order": 0.72, "charge": -0.85, "hydrogen_bonds_accepted": 1}]}], "barrier": {"at_25_C_kJ_per_mol": {"ωB97M-V": 142.5, "PBE0-D3(BJ)": 134.6, "r²SCAN-D4": 108.0, "LC-ωPBE-D3(BJ)": 148.5, "ωB97M-V in C-PCM": 128.7}, "range_over_the_methods_kJ_per_mol": 40.5, "that_range_as_percent_of_ωB97M-V's_barrier": 28, "by_ωB97M-V_it_runs": "from the separate reactants to saddle 2", "its_parts_by_ωB97M-V_kJ_per_mol": {"energy_in_a_vacuum": 71.6, "the_continuum": 7.0, "zero_point_energy": -0.7, "thermal_enthalpy": -6.2, "minus_T_times_entropy": 70.8}, "the_same_rise_by_the_structures'_B3LYP-D4_kJ_per_mol": 154.6}, "rates": [{"celsius": 25, "barrier_by_ωB97M-V_kJ_per_mol": 142.5, "log10_of_the_rate_per_second_with_1_mol_per_L_of_etchant": {"ωB97M-V": -12.2, "PBE0-D3(BJ)": -10.8, "r²SCAN-D4": -6.1, "LC-ωPBE-D3(BJ)": -13.2, "ωB97M-V in C-PCM": -9.8}, "log10_of_the_dilute_rate_constant_from_the_separate_reactants_by_ωB97M-V_L_per_mol_s": -12.2}, {"celsius": 80, "barrier_by_ωB97M-V_kJ_per_mol": 154.9, "log10_of_the_rate_per_second_with_1_mol_per_L_of_etchant": {"ωB97M-V": -10.0, "PBE0-D3(BJ)": -8.9, "r²SCAN-D4": -4.9, "LC-ωPBE-D3(BJ)": -10.9, "ωB97M-V in C-PCM": -8.0}}], "another_path": {"mechanism": "associative: the centre takes a new group, and the bond breaks afterwards", "points": ["the reactants' complex", {"point": "held point 2", "what": "No lower saddle was found for this part, in which Ge2–O8 forms and H16 moves from O8 to F6. In its place this is the structure relaxed with Ge2–O8 held apart, from which DFT falls to the bonded side when it's let go.", "force_left_on_that_bond_eV_per_ang": 0.06, "free_energy_at_25_C_kJ_per_mol": {"ωB97M-V": 67.9, "PBE0-D3(BJ)": 67.3, "r²SCAN-D4": 66.9, "LC-ωPBE-D3(BJ)": 68.7, "ωB97M-V in C-PCM": 58.3}, "energy_without_thermal_terms_by_ωB97M-V_kJ_per_mol": 11.9, "centre": "Ge2", "centre's_charge": 1.15, "centre's_neighbours": [{"atoms": "Ge2–H5", "group": "H, which leaves", "length_ang": 1.534, "bond_order": 0.91, "charge": -0.08}, {"atoms": "Ge2–F1", "group": "F", "length_ang": 1.795, "bond_order": 0.61, "charge": -0.59, "hydrogen_bonds_accepted": 0, "angle_from_the_leaving_atom": 104}, {"atoms": "Ge2–F3", "group": "F", "length_ang": 1.806, "bond_order": 0.59, "charge": -0.58, "hydrogen_bonds_accepted": 1, "angle_from_the_leaving_atom": 104}, {"atoms": "Ge2–Ge4", "group": "GeH₃", "length_ang": 2.445, "bond_order": 0.94, "charge": 0.31, "angle_from_the_leaving_atom": 129}, {"atoms": "Ge2–O8", "group": "OH₂", "length_ang": 3.458, "bond_order": 0, "charge": -0.83, "hydrogen_bonds_accepted": 1, "angle_from_the_leaving_atom": 71}], "other_imaginary_modes_counted_as_real_per_cm": ["52i"]}, {"point": "intermediate 3", "what": "an adduct", "molecules": "Ge₂H₅OF₂⁻ + HF + 2 H₂O", "free_energy_at_25_C_kJ_per_mol": {"ωB97M-V": 24.4, "PBE0-D3(BJ)": 21.9, "r²SCAN-D4": 15.5, "LC-ωPBE-D3(BJ)": 26.0, "ωB97M-V in C-PCM": 3.9}, "energy_without_thermal_terms_by_ωB97M-V_kJ_per_mol": -45.5, "centre": "Ge2", "centre's_charge": 1.12, "centre's_neighbours": [{"atoms": "Ge2–H5", "group": "H, which leaves", "length_ang": 1.538, "bond_order": 0.89, "charge": -0.13}, {"atoms": "Ge2–F1", "group": "F", "length_ang": 1.939, "bond_order": 0.42, "charge": -0.7, "hydrogen_bonds_accepted": 0, "angle_from_the_leaving_atom": 91}, {"atoms": "Ge2–F3", "group": "F", "length_ang": 1.973, "bond_order": 0.38, "charge": -0.66, "hydrogen_bonds_accepted": 1, "angle_from_the_leaving_atom": 89}, {"atoms": "Ge2–Ge4", "group": "GeH₃", "length_ang": 2.435, "bond_order": 0.93, "charge": 0.23, "angle_from_the_leaving_atom": 128}, {"atoms": "Ge2–O8", "group": "OH", "length_ang": 1.843, "bond_order": 0.68, "charge": -0.85, "hydrogen_bonds_accepted": 1, "angle_from_the_leaving_atom": 115}]}, {"point": "saddle 3", "what": "Between the two ends of its descents, Ge2–F6 forms, Ge2–H5 breaks, H13 moves from O7 to O8, H14 moves from F6 to O7 and H15 moves from O8 to H5.", "unstable_mode_per_cm": "1006i", "that_mode_mostly_changes": ["H5–H15", "O8–H15"], "free_energy_at_25_C_kJ_per_mol": {"ωB97M-V": 142.8, "PBE0-D3(BJ)": 136.5, "r²SCAN-D4": 110.8, "LC-ωPBE-D3(BJ)": 150.7, "ωB97M-V in C-PCM": 137.6}, "energy_without_thermal_terms_by_ωB97M-V_kJ_per_mol": 78.9, "centre": "Ge2", "centre's_charge": 1.33, "centre's_neighbours": [{"atoms": "Ge2–H5", "group": "H, which leaves", "length_ang": 1.777, "bond_order": 0.43, "charge": -0.26}, {"atoms": "Ge2–F1", "group": "F", "length_ang": 1.888, "bond_order": 0.45, "charge": -0.67, "hydrogen_bonds_accepted": 0, "angle_from_the_leaving_atom": 88}, {"atoms": "Ge2–F3", "group": "F", "length_ang": 1.896, "bond_order": 0.45, "charge": -0.67, "hydrogen_bonds_accepted": 0, "angle_from_the_leaving_atom": 176}, {"atoms": "Ge2–Ge4", "group": "GeH₃", "length_ang": 2.469, "bond_order": 0.86, "charge": 0.19, "angle_from_the_leaving_atom": 94}, {"atoms": "Ge2–F6", "group": "F", "length_ang": 1.979, "bond_order": 0.37, "charge": -0.64, "hydrogen_bonds_accepted": 1, "angle_from_the_leaving_atom": 90}, {"atoms": "Ge2–O9", "group": "OH", "length_ang": 1.862, "bond_order": 0.63, "charge": -0.92, "hydrogen_bonds_accepted": 0, "angle_from_the_leaving_atom": 85}], "other_changing_bonds": [{"atoms": "H5–H15", "length_ang": 1.046, "bond_order": 0.34}, {"atoms": "O7–H13", "length_ang": 1.536, "bond_order": 0.19}, {"atoms": "O8–H13", "length_ang": 1.031, "bond_order": 0.65}, {"atoms": "O8–H15", "length_ang": 1.181, "bond_order": 0.46}]}, "the products' complex"], "barrier_at_25_C_kJ_per_mol": {"ωB97M-V": 142.8, "PBE0-D3(BJ)": 136.5, "r²SCAN-D4": 110.8, "LC-ωPBE-D3(BJ)": 150.7, "ωB97M-V in C-PCM": 137.6}}, "net_reaction": {"about": "That bond's reaction with the neutral reagent, between separate molecules in the continuum with no explicit water, each at 1 mol/L but for water, which is pure. Against eight measured equilibria, ωB97M-V's net reactions are 28 kJ/mol (109%) too favourable for the four in which HF replaces a borate's OH, and 6 (47%) off on average for the rest. Against the NBS tables (Wagman et al., J. Phys. Chem. Ref. Data 11, Suppl. 2, 1982), ωB97M-V in SMD hydrates a lone HF 14 kJ/mol (43%) too weakly, and a water 4 kJ/mol (16%) too strongly, which by itself makes the side with HF too high.", "smiles": "F + [F][GeH]([F])[GeH3] >> [F][Ge]([F])([F])[GeH3] + [H][H]", "free_energy_at_25_C_kJ_per_mol": {"ωB97M-V": -48.3, "PBE0-D3(BJ)": -40.0, "r²SCAN-D4": -55.5, "LC-ωPBE-D3(BJ)": -41.8, "CCSD(T)": -41.8, "ωB97M-V in C-PCM": -47.1}, "energy_without_thermal_terms_by_ωB97M-V_kJ_per_mol": -44.2}, "other_saddles_or_held_points": {"about": "These are the structures' own B3LYP-D4 energies, with no thermal terms, above the reactants' complex. None is on the paths above.", "list": [{"between": ["the products' complex", "intermediate 1"], "is_a_saddle": true, "energy_kJ_per_mol": 115.0, "changing_bonds_ang": ["Ge–H 1.81", "H–H 1.04", "O–H 1.21", "O–H 1.61"]}]}, "starts_in_the_search": 8032, "series": ["Ge–H, with F or GeH₃ on the centre, in which what changes is the number of GeH₃ groups on the centre", "Ge(GeH₃)–H, with H or F on the centre, in which what changes is the number of F groups on the centre", "Ge(GeH₃)F₂–H with each etchant"], "structures_ang": {"the separate cluster": ["F 1.686 1.665 -0.081", "Ge -0.024 1.128 0.013", "F -0.552 1.630 -1.627", "Ge -0.096 -1.309 0.166", "H -0.685 2.150 0.949", "H 0.650 -1.853 -1.060", "H 0.596 -1.698 1.478", "H -1.575 -1.714 0.162"], "the reactants' complex": ["F 0.713 -2.427 1.155", "Ge 1.040 -0.900 2.052", "F -0.635 -0.602 2.647", "Ge 1.678 0.857 0.471", "H 1.786 -1.373 3.307", "F -1.637 0.149 -1.503", "O -0.245 1.893 -2.804", "O -2.454 0.774 0.884", "O -0.509 -2.195 -1.457", "H 0.612 1.951 0.572", "H 1.725 0.210 -0.917", "H 3.058 1.357 0.916", "H -0.772 1.216 -2.289", "H 0.655 1.814 -2.456", "H -2.131 0.531 -0.028", "H -1.851 0.314 1.491", "H -0.936 -1.294 -1.460", "H -0.095 -2.274 -0.581"], "held point 1": ["F -3.639 -0.952 0.049", "Ge -1.912 -0.613 0.407", "F -2.166 0.490 1.814", "Ge -0.973 0.688 -1.434", "H -1.411 -1.912 1.047", "F 1.431 -0.358 0.719", "O 0.538 1.128 2.660", "O 2.785 1.248 -0.799", "O 1.145 -2.550 -0.635", "H -0.256 1.893 -0.817", "H -2.167 1.129 -2.296", "H -0.021 -0.215 -2.224", "H 0.887 0.555 1.924", "H -0.426 1.068 2.559", "H 2.123 1.776 -1.268", "H 2.249 0.636 -0.221", "H 0.571 -2.303 -1.375", "H 1.243 -1.707 -0.110"], "intermediate 1": ["F 0.364 0.997 -2.313", "Ge -0.600 -0.494 -1.495", "F -1.723 -1.789 -0.588", "Ge 1.454 -1.259 -0.434", "H -1.280 -0.806 -2.833", "F -1.527 0.785 -0.580", "O -0.537 1.090 1.982", "O 1.206 2.887 -0.585", "O -1.502 -1.621 2.132", "H 2.537 -1.406 -1.517", "H 1.241 -2.604 0.279", "H 1.899 -0.192 0.582", "H -0.877 1.099 1.065", "H 0.415 0.931 1.881", "H 0.894 2.196 -1.214", "H 0.813 2.632 0.263", "H -1.169 -0.704 2.212", "H -1.606 -1.740 1.163"], "saddle 1": ["F 2.690 -1.575 0.909", "Ge 1.024 -0.901 0.604", "F 0.811 -1.388 -1.191", "Ge 0.478 0.729 2.360", "H 0.236 -2.216 0.965", "F 1.895 0.635 -0.292", "O -0.050 2.052 -1.429", "O -1.696 -1.980 -2.004", "O -1.582 0.117 -0.079", "H -0.011 2.074 1.792", "H 1.729 1.004 3.228", "H -0.623 0.148 3.278", "H 0.740 1.611 -1.033", "H -0.087 2.925 -1.011", "H -1.832 -1.686 -2.918", "H -0.735 -1.863 -1.839", "H -1.176 0.860 -0.578", "H -1.811 -0.545 -0.762"], "intermediate 2": ["F 0.803 -1.809 2.291", "Ge 0.146 -0.980 0.764", "F -1.328 -0.299 1.786", "Ge 2.148 -1.234 -0.666", "H -0.828 -2.123 0.310", "F 0.916 0.711 1.346", "O -3.258 0.617 0.210", "O 0.651 2.548 -0.545", "O -0.772 0.221 -0.910", "H 2.443 0.015 -1.531", "H 3.428 -1.509 0.164", "H 1.991 -2.427 -1.647", "H -2.709 0.245 0.940", "H -3.920 -0.064 0.017", "H 0.897 1.986 0.228", "H 1.450 2.589 -1.092", "H -0.337 1.107 -0.963", "H -1.720 0.404 -0.702"], "saddle 2": ["F 0.999 -1.884 -2.172", "Ge -0.256 -1.213 -0.906", "F -0.812 -2.971 -0.556", "Ge 1.431 -1.191 0.897", "H 0.177 0.365 -1.583", "F -1.487 -1.181 -2.314", "O -0.921 1.658 1.537", "O -1.646 -0.464 0.192", "O 0.567 2.245 -0.451", "H 2.438 -0.026 0.727", "H 0.810 -1.040 2.309", "H 2.264 -2.498 0.916", "H -0.404 1.362 2.302", "H 0.357 1.230 -1.082", "H 0.000 2.105 0.400", "H -1.245 0.812 1.086", "H -2.426 -0.280 -0.353", "H 0.156 2.972 -0.950"], "the products' complex": ["F -0.872 0.443 -1.683", "Ge 0.212 -1.052 -1.127", "F -0.001 -1.684 -2.801", "Ge 2.053 0.443 -0.577", "H 1.517 -1.385 2.365", "F 1.095 -2.666 -0.695", "O -1.786 0.416 1.858", "O -1.428 2.486 -0.046", "O -1.187 -1.545 -0.080", "H 3.254 -0.363 -0.060", "H 2.426 1.210 -1.856", "H 1.554 1.422 0.497", "H -1.593 -0.313 1.228", "H 0.932 -0.898 2.369", "H -2.266 2.877 -0.335", "H -1.702 1.218 1.299", "H -0.974 -2.389 0.350", "H -1.236 1.779 -0.706"], "held point 2": ["F 1.317 -1.641 3.397", "Ge 0.984 -0.911 1.791", "F -0.715 -1.496 1.604", "Ge 0.958 1.524 2.000", "H 1.781 -1.789 0.817", "F 1.237 2.848 -1.888", "O -1.709 -0.146 -0.731", "O 0.829 0.484 -1.369", "O -2.784 -1.851 -2.585", "H 0.867 1.831 3.501", "H -0.271 2.029 1.239", "H 2.267 2.044 1.395", "H -1.588 -0.624 0.108", "H -0.782 0.108 -0.994", "H 1.153 -0.030 -2.123", "H 1.009 1.482 -1.604", "H -2.182 -2.607 -2.647", "H -2.370 -1.255 -1.912"], "intermediate 3": ["F -0.601 2.647 1.586", "Ge 0.402 0.989 1.528", "F 1.565 -0.594 1.344", "Ge -1.639 -0.310 1.257", "H 1.139 1.346 2.830", "F -1.302 0.338 -3.192", "O 0.833 -0.022 -2.118", "O 1.215 1.608 -0.006", "O 1.022 -2.286 -0.604", "H -2.658 0.094 2.341", "H -1.384 -1.826 1.354", "H -2.249 0.005 -0.124", "H 0.863 -0.907 -1.673", "H -0.411 0.183 -2.722", "H 0.857 2.490 -0.196", "H 0.972 0.624 -1.372", "H 0.149 -2.662 -0.414", "H 1.226 -1.717 0.181"], "saddle 3": ["F 0.641 1.821 -2.341", "Ge -0.433 0.686 -1.281", "F -1.222 -0.106 -2.812", "Ge 1.258 -1.111 -1.212", "H 0.204 1.522 0.152", "F -1.666 -0.336 -0.119", "O -0.742 -1.266 2.128", "O 0.993 0.609 2.022", "O -1.735 2.018 -1.292", "H 1.866 -1.371 -2.613", "H 0.680 -2.458 -0.713", "H 2.433 -0.745 -0.270", "H 0.341 -0.177 2.164", "H -1.189 -0.977 1.286", "H 0.587 1.112 1.035", "H 1.852 0.217 1.778", "H -1.398 -1.145 2.831", "H -2.471 1.708 -0.743"]}, "run_times": ["search by a learned potential (OrbMol-v2) plus a model of solvation, 2 runs (10 to 18 atoms): 170 to 933 s each on 16 vCPUs (AMD EPYC, Intel Xeon).", "convergence of saddles, with the descents to their ends, by B3LYP-D4 in C-PCM water, in PySCF, 6 runs (18 atoms): 249 to 551 s each on 8 vCPUs (AMD EPYC, Intel Xeon).", "relaxation of the lowest candidates by B3LYP-D4 in C-PCM water, in PySCF, 5 runs (18 atoms): 222 to 290 s each on 8 vCPUs (AMD EPYC).", "vibrations by B3LYP-D4 in C-PCM water, in PySCF, 10 runs (18 atoms): 281 to 562 s each on 16 vCPUs (AMD EPYC, Intel Xeon).", "def2-TZVPD single points in PySCF, in four functionals in SMD water, and in ωB97M-V also in C-PCM and a vacuum, 16 runs (2 to 18 atoms): 5 to 498 s each on 4 vCPUs (AMD EPYC, Intel Xeon).", "search by a learned potential (OrbMol-v2) plus a model of solvation, 4 runs (2 to 8 atoms): 11 to 23 s each on 4 vCPUs (AMD EPYC).", "relaxation of the lowest candidates by B3LYP-D4 in C-PCM water, in PySCF, 5 runs (2 to 10 atoms): 12 to 149 s each on 4 vCPUs (AMD EPYC, Intel Xeon).", "vibrations by B3LYP-D4 in C-PCM water, in PySCF, 5 runs (2 to 10 atoms): 4 to 146 s each on 4 vCPUs (AMD EPYC, Intel Xeon)."]}